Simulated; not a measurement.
{"formula": "InN", "space_group": "P6_3mc", "property": "point defect", "of": {"defect": "interstitial H"}, "method": {"name": "r²SCAN supercell at one k-point, searched from several starting structures in PBEsol, corrected for its size, and set against HSE06's band edges, with the energies of the states that are stable or nearly so from a larger supercell of 140 atoms", "program": "VASP 6.6.1, with our DFT code for the band edges and the permittivity, and pydefect 0.10.1 for the correction", "known_error": "Hydrogen's levels were 0.07 eV from measured ones on average in eight semiconductors; formation energies were 0.5 eV off for Schottky and Frenkel pairs, nearly all in halides, and a like calculation of neutral oxygen vacancies was 0.8 eV off; those tests had no larger supercell and no host whose gap r²SCAN closes."}, "notes": ["Charges from +1 to −1 were calculated, in a supercell of 72 atoms whose images lie 10.6 Å apart. There, at one mean-value k-point, away from Γ, VASP relaxed 14 defect structures with PBEsol, and then, with r²SCAN, the best at each charge that the defect held. A relaxation stops, often at its first step in the second functional, once it is predicted to gain under 4 meV more in the first or 8 meV in the second, and that gain is counted. One that runs out of steps may have up to 50 meV left. The size correction (after Kumagai and Oba) uses a static permittivity of 13.3 to 15.8 by axis, from our DFT code's perturbation theory with r²SCAN. That functional gives this crystal a direct gap of only 0.07 eV, so the permittivity is a rough one, from a coarse k-mesh that avoids the points of high symmetry."], "caution": "Some of these results are doubtful; see the notes after them.", "structure": {"cell": {"a": 3.548, "c": 5.722}, "sites": [["In", "2b", "1/3", "2/3", 0], ["N", "2b", "1/3", "2/3", 0.3794]], "relaxed_in": "r²SCAN", "starting_structure": "a measured one from the Crystallography Open Database"}, "values": {"host_band_gap_eV": 0.67, "stable_charges": [1, 0], "transition_levels": [{"charges": "+1/0", "above_valence_band_eV": 0.67, "below_conduction_band_eV": 0.0, "kind": "shallow donor"}], "formation_energy_with_fermi_level_at_valence_band_top_eV": {"+1": -0.11, "0": 0.56}, "formation_energy_with_fermi_level_in_mid_gap_eV": 0.22, "growth_for_these_energies": {"favours_the_defect": "most", "chemical_potentials_from_elements_at_0_K_eV": {"H": -0.71}, "in_equilibrium_with": ["H₂ gas at 1000 K and 1 bar"]}}, "ground_state": {"method": "r²SCAN", "program": "our DFT code", "energy_above_hull_meV_per_atom": 0, "magnetic_order": "none"}, "notes_on_the_results": {"notes": ["Aligned by the mean electrostatic potential, HSE06's valence-band top lies 0.47 eV below r²SCAN's, and its conduction-band bottom 0.12 eV above r²SCAN's, whose gap is 0.08 eV with the supercell's settings. Unless it is said below, a deep level stays put while those edges move, so its depth changes by that edge's shift.", "With r²SCAN, VASP also relaxed the states that are stable or nearly so in a larger supercell, of 140 atoms whose images lie 13.6 Å apart, and corrected them likewise. That changed their energies by 0.00 eV at +1. The results include those changes, while the structures and any other state's energy are the first cell's. Counting from the valence-band top, the first cell alone gave (+1/0) shallow, under 0.01 eV from the conduction-band bottom by a hydrogen-like model.", "The level (+1/0) is shallow: no deeper state of its electron was found by a search that began in PBEsol, and a hydrogen-like model with a calculated band mass of 0.062 free-electron masses binds it by under 0.01 eV.", "At a charge of +1, it has 1 N at 1.03 Å.", "With the Fermi level at the valence-band top, the formation energy is 4.22 eV at a charge of −1. By these runs that charge is never stable, and in a larger cell the defect may not keep it.", "H₂ is taken as no richer than at 1000 K and 1 bar, and all else is at 0 K. With the Fermi level less than 0.11 eV above the valence-band top its energy is below zero, so it would form until it had pushed the Fermi level back.", "With so narrow a gap in r²SCAN the bands are far from parabolic, so the band mass is rough, and so is a shallow level's depth. Only the nearest neighbours are listed, so longer bonds may be left out.", "The remaining notes are on the crystal's structure and ground state.", "In r²SCAN, a gap as narrow as this crystal's is often half the real one, or less."]}, "run_times": {"this_property": ["Our DFT code, r²SCAN single point, 2 runs (4 atoms): 3 s (196 k-points) and 9 s (4,332 k-points) on 4 vCPUs (AMD EPYC).", "Our DFT code, HSE06 single point with band energies, 2 runs (4 atoms, 320 k-points): 15 s (bands at 1 k-point) and 22 s (bands at 3 k-points) on 16 vCPUs (AMD EPYC).", "Our DFT code, r²SCAN single point with band energies (4 atoms, 320 k-points, bands at 4 k-points): 4 s on 4 vCPUs (AMD EPYC).", "Our DFT code, r²SCAN DFPT permittivity and Born charges with their ground state (4 atoms, 144 k-points): 38 s on 4 vCPUs (AMD EPYC).", "Our DFT code, r²SCAN DFPT Γ-point phonons with their ground state (4 atoms, 144 k-points): 2.7 min on 4 vCPUs (AMD EPYC).", "pydefect, finite-size charge corrections, 15 runs: 2 to 3 s each on 4 vCPUs, summing to 32 s.", "Its runs, timed or not, include those on the perfect crystal, and any on an element, but not those behind its hull of competing phases."]}}